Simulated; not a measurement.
{"formula": "BaSrIr2Si2", "space_group": "P4mm", "property": "optical response and colour of a metal", "method": {"name": "r²SCAN+rVV10", "program": "dft", "known_error": "In our tests on 21 metals, its reflectance near 633 nm missed the measured one by 4 percentage points in the median, but by 19 to 28 in copper, TiN and AuAl₂, and in an earlier test by 38 in VN."}, "notes": ["The spectrum is that of independent particles, without local fields or spin–orbit coupling. The free electrons' damping isn't calculated, but taken as 0.1 eV. The transitions between bands are smeared by 0.1 eV, and their lifetimes, which would smooth peaks and dips, are left out.", "A reflectance is a flat surface's at normal incidence, and the colour is that of its mirror reflection in daylight. They and ε are means over polarisations. The film is free-standing and has that mean ε, and the sunlight is AM1.5G. The sphere is far smaller than the wavelength, and a value for a range is a mean over photon energy. The dip is the lowest clear local minimum from 390 to 750 nm, and its place is only rough.", "Local fields would change ε most for light polarised perpendicular to its layers.", "The lowest plasmon is taken as the first energy at which ε₁ rises through zero with an ε₂ under 2, or under 5 if that zero is sharp. The strongest peak of energy loss can lie far higher. Over 8 eV ε₁ often grazes zero, so the plasmon can be many eV wide, and another zero could have counted. Its energy hasn't been tested against measurement."], "values": {"unscreened_plasma_energy_of_free_electrons_eV": 2.86, "least_unscreened_plasma_energy_over_polarisations_eV": 2.62, "polarisation_of_plasmon_and_onset": "along c", "lowest_plasmon_eV": 8.03, "interband_onset_eV": null, "reflectance_percent": {"450 nm": 31, "550 nm": 41, "633 nm": 43, "650 nm": 46}, "permittivity_at_633_nm": {"ε1": 0.59, "ε2": 10}, "dip_in_reflectance": {"wavelength_nm": 410, "reflectance_percent": 26}, "interband_ε2": {"0.5 eV": 24, "0.75 eV": 15, "1 eV": 16, "1.25 eV": 14, "1.5 eV": 15, "2 eV": 9.8, "3 eV": 5.9, "5 eV": 4.8}, "colour_CIELAB": {"L*": 69, "a*": -2, "b*": 12, "C*": 12}, "sunlight_absorbed_by_an_opaque_piece_percent": 56, "daylight_through_a_10_nm_film_percent": 42, "width_of_hyperbolic_range_eV": 0.0, "absorption_of_a_small_sphere_in_water_um2_per_um3": {"400 to 700 nm": 22, "700 to 1350 nm": 7.8}, "mean_interband_ε2_from_800_to_2500_nm": 16}, "structure": {"cell": {"a": 4.096, "c": 9.261}, "sites": [["Ba", "1a", 0, 0, 0], ["Sr", "1b", 0.5, 0.5, 0.3987], ["Ir", "2c", 0.5, 0, 0.6852], ["Si", "1a", 0, 0, 0.5532], ["Si", "1b", 0.5, 0.5, 0.817]], "relaxed_in": "r²SCAN+rVV10", "starting_structure": "a calculated one from the Open Quantum Materials Database"}, "ground_state": {"method": "r²SCAN+rVV10", "program": "dft", "energy_above_hull_meV_per_atom": 0, "magnetic_order": "none"}, "notes_on_the_results": {"notes": ["The free electrons' plasma energy is 2.86 eV (2.6 across c and 3.3 along c). The plasmon is given for light polarised along c, where the crystal conducts best. That polarisation's ε₁ first rises through zero at 2.53 eV, but with an ε₂ of 3.2 that is too damped to count as a plasmon. With such a loss a zero counts only if its width is under a fifth of its energy, and this one's width is 0.90 eV. The lowest zero that is sharp, or has little loss, is the plasmon at 8.03 eV.", "Up to 8 eV, the mean ε₂ of the transitions between bands has local peaks of 11 at 3.4 eV and 6.6 at 4.5 eV. For light polarised along c, the ε₂ of the transitions between bands is already over 1 at 0.3 eV, the lowest energy that is looked at, so no onset is given. A clear window, in which it stays under 1 just above the plasmon, is looked for only where the plasmon lies under 5 eV.", "At 633 nm, by axis, ε is 2.0 + 12i across c and −2.3 + 6.7i along c. Depending on the polarisation, it reflects 42% across c and 45% along c, a contrast of 2 points by the unrounded values.", "Between 0.5 and 5 eV, a small sphere of it in water absorbs with its most prominent peak at 3.84 eV, where its cross-section for each volume is 50 μm² per μm³ and ε is −1.7 + 6.5i for the polarisation that absorbs most. By 5 eV that cross-section has risen further, to 64. The sphere's plasmon needs ε₁ near −3.5 and a small ε₂.", "From 0.69 eV to 2.52 eV, ε₁ is negative for one polarisation and positive for another, and that is the widest of several such stretches. But to count as hyperbolic it has to be larger in size than ε₂ in both, and no such range is 0.05 eV wide. Within that stretch it comes nearest at 1.08 eV, where ε is 8.7 + 14i across c and −8.8 + 15i along c."]}, "run_times": {"this_property": ["r²SCAN+rVV10 single point with independent-particle optics (6 atoms, 384 k-points, 64 empty bands, k·p interpolation between the k-points): 10 min on 4 vCPUs (AMD EPYC)."]}}